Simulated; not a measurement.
{"formula": "HfZr2NbZn8", "space_group": "R3m", "property": "magnetic ground state among collinear orders", "method": {"name": "r²SCAN", "program": "dft", "known_error": "On metals with no moment on V to Ni or in an f shell in our tests, it told rightly whether a magnet has a net moment or is an antiferromagnet in 4 of 7, gave moments to 7 of 18 that have no magnetic order, and made weak magnets' moments several times too large. Its competing phases and elements may have used any of our builds. Put on one zero, their energies agreed within 0.13 meV per atom in nine of ten, but about one magnetic run in fifty ended in another state."}, "notes": ["The moments are spins alone, and a site's is that within a sphere whose radius is about 0.4 of its atom's shortest bond.", "A label such as Zr1 counts that element's sites, in the structure's order.", "The values with spin–orbit coupling rest on a further run, with no atom moved and the spins started along c. All the others leave it out.", "r²SCAN can give a metal moments that are too large, or that the real one lacks, and can choose the wrong order."], "caution": "Some of these results are doubtful; see the notes after them.", "structure": {"cell": {"a": 5.147, "c": 25.072}, "sites": [["Hf", "3a", 0, 0, 0], ["Zr", "3a", 0, 0, 0.1257], ["Zr", "3a", 0, 0, 0.5024], ["Nb", "3a", 0, 0, 0.6242], ["Zn", "3a", 0, 0, 0.313], ["Zn", "3a", 0, 0, 0.8131], ["Zn", "9b", 0.1659, 0.8341, 0.8985], ["Zn", "9b", 0.1682, 0.8318, 0.3945]], "relaxed_in": "r²SCAN", "starting_structure": "a calculated one, made by putting other elements into a structure from the Materials Project or the Crystallography Open Database and relaxing it with the learned potential PET-OMat"}, "values": {"magnetic_order": "antiferromagnetic", "kind_of_order_is_decided_in_this_method": true, "net_moment_μB_per_formula_unit": 0.0, "site_moments_μB": {"Hf": [0.14, -0.14], "Zr1": [0.73, -0.73], "Zr2": [0.68, -0.68], "Nb": [0.34, -0.34]}, "with_spin_orbit": {"sizes_of_spin_moments_μB": {"Zr": 0.71, "Nb": 0.35}}, "without_it_on_the_same_k_points": {"sizes_of_spin_moments_μB": {"Zr": 0.71, "Nb": 0.35}}, "list_of_orders": [{"order": "the ground state's order (spins opposed in none of the Nb–Zr2 pairs at 3.05 Å, none of the Zr1–Zr2 pairs at 3.16 Å and all of the Nb–Zr1 pairs at 5.16 Å)", "energy_meV_per_magnetic_atom": -13.2}, {"order": "parallel spins (0.5 μB on Nb)", "energy_meV_per_magnetic_atom": 0}, {"order": "spins opposed in all of the Nb–Zr2 pairs at 3.05 Å, none of the Hf–Nb pairs at 3.16 Å, none of the Zr1–Zr2 pairs at 3.16 Å and none of the Nb–Zr1 pairs at 5.16 Å (0.3 μB on Hf and 0.5 μB on Nb)", "energy_meV_per_magnetic_atom": 11.9}]}, "ground_state": {"method": "r²SCAN", "program": "dft", "energy_above_hull_meV_per_atom": 13}, "notes_on_the_results": {"notes": ["By their coarse meshes of k-points, the list's energies can be several meV off.", "Spins are parallel out to 6.04 Å, and opposed in all of the Zr1–Zr2 pairs at 7.85 Å and in none at 7.94 Å. The spins form (001) layers 1.1 to 7.3 Å apart, two up and two down.", "This is the lowest state found from 16 collinear starts. The list's distances and energies, per Zr, are from rougher runs with fewer k-points, on the structure relaxed from parallel spins. With the full k-points, and relaxed only where that promised a gain, this state lies 9.6 meV per Zr below parallel spins. Relaxing this order promised next to no gain, so its structure is the one to which the parallel start relaxed. The list leaves out further states, from +24 up."]}}